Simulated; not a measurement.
{"material": "amorphous SiO₂/largely crystalline HfO₂ with an oxide layer of Y", "family": "dipole layers between amorphous silica and largely crystalline hafnia", "design": {"dopant": "Y", "codopant": null, "share": 50}, "added_cations_1e14_per_cm2": {"Y": 7.26}, "method": "Learned potentials made this structure. NEP89 quenched the two films, and PET-MAD relaxed them, and then, with every mass set to 25 u, melted the middle of the stack at 5000 K, held it at 3200 K for 4.5 ps, cooled it to 1400 K in 9 ps and then to 100 K, and relaxed it. r²SCAN at 500 eV (PAW, Γ point, dipole correction) then relaxed it for up to 12 steps, towards 0.12 eV/Å. Atoms tagged 0 stayed where the potentials put them, and those tagged 2 moved as one body. The undoped stacks' and crystalline oxides' values were calculated beforehand in the DFT code, with the same PAW files. A threshold shift is the vacuum step of a blank, which is the same stack with a layer of HfO₂, less this stack's.", "check_against_measurements": "This method missed its check: for six elements, differences between mean shifts were 0.32 V off, where 0.25 was allowed and predicting no change gives 0.44. That supports a large change's direction, and not its size. The other quantities are unchecked. Measured with Y alone, in other stacks: −0.14 V for 0.1 nm of its oxide, and −0.22 V for 0.7 nm (Zheng et al., IEEE Transactions on Electron Devices, 2022).", "limits": "There is no silicon channel, gate metal or fixed charge, and the layer was put at the interface by hand. The potentials have no explicit long-range electrostatics. PET-MAD's energies favour large dipoles more than r²SCAN's do, so it probably exaggerates differences between layers. The slab's free faces can set its gap. The melt's height is fixed by an assumed volume for each oxide, which the added thickness mostly repeats.", "note": "This is one small glass. Its step scatters from glass to glass by 0.6 to 1.2 V, depending on the layer, so only the mean of many is a prediction. A state's shares are as the DFT code divides it among the atoms, and another division would give other shares.", "zero_of_the_shifts": "The blank only adds HfO₂ to HfO₂, which should shift nothing, yet its vacuum step lies 0.26 ± 0.05 V from that of the stack with no layer, for an unknown cause. So the zero of these shifts is unsure by about that much, and those from the blank were mostly more negative than the measured ones.", "threshold_shift_of_all_cells_V": {"mean": -0.468, "standard_error": 0.07, "cells": 128, "mean_from_the_stack_with_no_layer": -0.203}, "r2SCAN": {"vacuum_step_hafnia_less_silica_eV": -0.428, "slab_gap_eV": 3.812, "highest_filled_state_shares": {"Si": 0.0, "O": 0.96, "Hf": 0.03, "Y": 0.01}, "lowest_empty_state_shares": {"Si": 0.0, "O": 0.4, "Hf": 0.6, "Y": 0.01}, "threshold_shift_V": -1.593, "largest_force_left_eV_per_angstrom": 0.1, "dopants": {"Y": {"effective_coordination_number": 4.7, "oxygen_bond_angstrom": 2.229, "share_of_its_oxygens_on_Si": 0.44, "share_of_its_oxygens_on_Hf": 0.59}}, "Si_O_Si_bridges": 39, "oxygens_on_one_Si": 18, "O_O_bonds": 0}, "structure_from_the_learned_potentials": {"cell_angstrom": [10.5, 10.5, 29.0], "elements": "Si O O Si O O Si O O O O O O O O O O O Si Si O Si O O O O Si Si O O Si O O Si Si O Si O Si Si O O O O Si Si O O O O O O O Si Si O O O Si Si Si O O Si O O O Si O O O Si O Hf Hf O Hf O O O Hf O O Hf O O O O O O Hf Hf Hf O O O O Hf O Hf Hf O O Hf Hf O O Hf O Hf Hf O Hf O Hf O Hf O O O O O Hf O O Hf O O O Hf O O O O O O O O O O O Hf O Hf O O O O O Y O Y O O Y Y O Y O Y O Y Y O", "tags": "11011001011100100110111101100100010001010000011110010010001101101000101011122212211221222112121122221112122112222112111122112212112121122122111211111111111111111111", "positions_angstrom": [[5.678, 9.844, 10.727], [3.22, 6.642, 9.799], [6.627, 9.704, 5.335], [9.638, 0.896, 11.145], [8.118, 9.344, 14.308], [6.718, 4.893, 7.529], [4.509, 2.993, 8.242], [5.876, 2.886, 9.139], [7.6, 8.615, 7.627], [0.402, 0.687, 12.121], [1.21, 6.349, 11.754], [7.048, 9.711, 9.876], [5.556, 5.339, 5.192], [1.045, 4.351, 5.853], [4.349, 9.778, 9.774], [8.348, 3.036, 8.192], [1.243, 9.675, 5.466], [7.51, 4.402, 10.223], [2.231, 7.346, 10.992], [0.204, 8.68, 6.243], [3.025, 8.252, 12.05], [8.355, 7.804, 13.956], [2.886, 1.09, 12.786], [1.254, 8.377, 10.152], [4.457, 6.346, 7.312], [8.286, 1.205, 12.027], [3.016, 8.259, 16.438], [7.862, 9.688, 6.412], [9.864, 2.401, 6.156], [9.801, 2.156, 10.153], [4.021, 10.445, 8.352], [7.293, 3.114, 5.744], [2.915, 6.08, 5.219], [0.582, 3.104, 9.795], [3.371, 5.82, 8.374], [4.822, 3.277, 6.663], [7.117, 3.914, 8.773], [8.068, 7.59, 12.264], [1.555, 5.878, 6.108], [6.548, 7.218, 11.681], [3.652, 4.265, 8.792], [3.831, 10.454, 5.231], [1.917, 5.953, 7.69], [3.85, 1.557, 8.441], [6.113, 4.17, 6.19], [1.596, 1.84, 12.217], [6.85, 7.139, 10.014], [4.052, 4.221, 17.15], [5.648, 8.594, 11.813], [1.891, 1.73, 6.084], [5.171, 9.845, 7.37], [1.811, 2.442, 10.661], [8.015, 0.734, 6.901], [0.844, 2.901, 6.589], [4.801, 5.6, 16.641], [9.223, 9.119, 5.734], [2.683, 10.059, 7.516], [0.941, 3.118, 8.202], [10.462, 8.877, 9.418], [7.64, 8.343, 9.212], [2.395, 0.167, 6.03], [0.119, 4.579, 10.171], [7.342, 6.752, 14.65], [8.362, 2.306, 6.722], [3.712, 6.788, 16.448], [4.749, 7.971, 5.313], [0.517, 7.113, 5.851], [4.431, 6.442, 5.697], [9.179, 7.799, 9.528], [0.293, 8.938, 7.85], [9.724, 10.144, 10.076], [5.069, 9.499, 5.771], [2.886, 3.122, 15.149], [7.447, 1.722, 19.962], [4.739, 2.894, 15.3], [3.857, 9.188, 21.989], [4.975, 7.439, 22.277], [6.34, 0.436, 23.75], [2.533, 1.043, 19.601], [3.856, 5.693, 21.989], [4.972, 0.438, 22.275], [9.19, 5.356, 16.961], [7.92, 10.312, 19.775], [7.638, 9.182, 23.378], [3.857, 2.19, 21.987], [2.434, 7.516, 19.743], [9.108, 5.685, 21.989], [6.384, 2.182, 21.791], [8.782, 0.432, 23.8], [7.54, 7.452, 19.493], [9.032, 6.379, 18.756], [2.39, 9.186, 23.382], [1.561, 5.75, 19.74], [3.533, 3.94, 23.801], [1.117, 5.796, 17.798], [5.095, 4.08, 20.191], [8.782, 3.931, 23.799], [4.972, 3.941, 22.275], [8.787, 7.434, 23.806], [7.635, 2.182, 23.376], [4.974, 10.358, 16.566], [0.566, 2.783, 17.379], [5.853, 3.169, 13.368], [2.387, 2.188, 23.377], [0.011, 6.766, 16.152], [1.091, 3.939, 23.751], [9.109, 9.182, 21.988], [2.134, 9.489, 19.572], [6.088, 5.845, 12.295], [10.226, 7.434, 22.281], [10.222, 3.934, 22.276], [1.138, 9.177, 21.798], [7.637, 5.683, 23.378], [0.417, 10.131, 19.066], [6.277, 9.086, 19.638], [3.539, 7.441, 23.808], [1.942, 4.074, 16.754], [5.123, 7.485, 20.196], [8.784, 4.818, 12.809], [5.341, 0.473, 20.122], [6.386, 9.18, 21.794], [6.345, 7.434, 23.751], [7.092, 4.868, 13.993], [2.366, 3.779, 19.035], [6.341, 3.937, 23.749], [2.387, 5.689, 23.381], [4.291, 1.623, 16.998], [1.134, 2.182, 21.793], [5.882, 6.021, 17.708], [0.845, 2.359, 19.358], [6.385, 5.684, 21.793], [7.893, 4.764, 19.288], [1.135, 5.682, 21.795], [0.102, 4.049, 20.202], [5.618, 0.834, 14.915], [3.533, 0.44, 23.8], [9.106, 2.181, 21.985], [9.417, 7.935, 17.42], [1.096, 7.433, 23.756], [1.091, 0.438, 23.751], [6.636, 2.365, 18.372], [6.176, 5.714, 19.655], [5.348, 4.95, 15.246], [10.223, 0.433, 22.276], [7.689, 3.333, 15.218], [0.993, 3.038, 13.066], [3.348, 9.262, 17.74], [3.856, 9.148, 15.302], [8.718, 1.038, 16.389], [3.911, 9.827, 13.124], [1.472, 8.171, 16.145], [7.854, 1.013, 14.472], [5.515, 0.631, 11.641], [10.367, 6.96, 20.095], [0.492, 5.015, 13.28], [9.076, 10.053, 17.882], [9.279, 1.94, 19.158], [6.58, 2.557, 11.51], [9.851, 7.186, 14.262], [8.589, 3.201, 17.249], [1.082, 5.198, 15.328], [4.255, 2.402, 19.065], [9.11, 5.801, 10.856], [6.375, 9.552, 17.664]]}, "structure_after_r2SCAN": {"cell_angstrom": [10.5, 10.5, 29.0], "elements": "Si O O Si O O Si O O O O O O O O O O O Si Si O Si O O O O Si Si O O Si O O Si Si O Si O Si Si O O O O Si Si O O O O O O O Si Si O O O Si Si Si O O Si O O O Si O O O Si O Hf Hf O Hf O O O Hf O O Hf O O O O O O Hf Hf Hf O O O O Hf O Hf Hf O O Hf Hf O O Hf O Hf Hf O Hf O Hf O Hf O O O O O Hf O O Hf O O O Hf O O O O O O O O O O O Hf O Hf O O O O O Y O Y O O Y Y O Y O Y O Y Y O", "tags": "11011001011100100110111101100100010001010000011110010010001101101000101011122212211221222112121122221112122112222112111122112212112121122122111211111111111111111111", "positions_angstrom": [[5.739, 9.999, 10.708], [3.254, 6.681, 9.759], [6.627, 9.704, 5.335], [9.642, 1.025, 11.125], [8.743, 9.689, 14.272], [6.718, 4.893, 7.529], [4.509, 2.993, 8.242], [5.876, 2.899, 9.133], [7.6, 8.615, 7.627], [0.303, 0.92, 12.241], [1.143, 6.474, 11.545], [7.107, 9.866, 9.836], [5.556, 5.339, 5.192], [1.045, 4.351, 5.853], [4.401, 9.796, 9.776], [8.348, 3.036, 8.192], [1.243, 9.675, 5.466], [7.539, 4.454, 10.205], [2.277, 7.424, 10.904], [0.204, 8.68, 6.243], [3.124, 8.158, 12.046], [8.855, 8.149, 13.876], [2.849, 1.027, 12.739], [1.414, 8.588, 10.111], [4.457, 6.346, 7.312], [8.269, 1.296, 11.948], [3.74, 8.598, 16.334], [7.862, 9.688, 6.412], [9.864, 2.401, 6.156], [9.805, 2.295, 10.164], [4.021, 10.445, 8.352], [7.293, 3.114, 5.744], [2.915, 6.08, 5.219], [0.602, 3.193, 9.786], [3.371, 5.82, 8.374], [4.822, 3.277, 6.663], [7.117, 3.914, 8.773], [8.351, 7.957, 12.226], [1.555, 5.878, 6.108], [6.82, 7.507, 11.752], [3.652, 4.265, 8.792], [3.831, 10.454, 5.231], [1.917, 5.953, 7.69], [3.85, 1.557, 8.441], [6.113, 4.17, 6.19], [1.624, 1.939, 12.278], [6.967, 7.307, 10.084], [4.921, 4.55, 17.165], [5.796, 8.797, 11.858], [1.891, 1.73, 6.084], [5.171, 9.845, 7.37], [1.793, 2.55, 10.719], [8.015, 0.734, 6.901], [0.844, 2.901, 6.589], [5.504, 5.997, 16.626], [9.223, 9.119, 5.734], [2.683, 10.059, 7.516], [0.941, 3.118, 8.202], [10.551, 8.991, 9.43], [7.718, 8.474, 9.226], [2.395, 0.167, 6.03], [0.17, 4.694, 10.02], [7.874, 7.114, 14.621], [8.362, 2.306, 6.722], [4.26, 7.062, 16.562], [4.749, 7.971, 5.313], [0.517, 7.113, 5.851], [4.431, 6.442, 5.697], [9.262, 7.946, 9.562], [0.293, 8.938, 7.85], [9.858, 10.293, 10.063], [5.069, 9.499, 5.771], [3.653, 3.493, 15.181], [8.309, 2.152, 19.845], [5.548, 3.247, 15.384], [4.764, 9.688, 21.858], [5.881, 7.94, 22.147], [7.246, 0.937, 23.62], [3.299, 1.52, 19.472], [4.762, 6.193, 21.859], [5.879, 0.939, 22.144], [9.938, 5.794, 16.674], [8.822, 10.755, 19.603], [8.544, 9.682, 23.248], [4.764, 2.691, 21.857], [3.322, 7.982, 19.633], [10.014, 6.186, 21.859], [7.29, 2.683, 21.661], [9.688, 0.933, 23.67], [8.445, 7.906, 19.302], [9.957, 6.825, 18.547], [3.296, 9.687, 23.252], [2.38, 6.279, 19.606], [4.44, 4.44, 23.671], [1.716, 6.326, 17.709], [5.986, 4.576, 20.063], [9.688, 4.431, 23.669], [5.878, 4.441, 22.145], [9.693, 7.934, 23.676], [8.541, 2.682, 23.246], [5.726, 10.683, 16.452], [1.364, 3.326, 17.25], [6.29, 3.527, 13.373], [3.293, 2.689, 23.247], [0.729, 7.22, 15.898], [1.997, 4.439, 23.621], [10.015, 9.682, 21.858], [2.955, 9.953, 19.469], [6.484, 6.107, 12.366], [11.132, 7.934, 22.15], [11.128, 4.434, 22.146], [2.044, 9.678, 21.668], [8.544, 6.183, 23.248], [1.246, 10.418, 18.863], [7.193, 9.533, 19.51], [4.445, 7.941, 23.678], [2.74, 4.572, 16.633], [6.029, 7.964, 20.069], [9.211, 5.048, 12.83], [6.238, 0.951, 20.01], [7.292, 9.68, 21.664], [7.252, 7.934, 23.621], [7.536, 5.234, 14.002], [3.166, 4.315, 18.902], [7.247, 4.437, 23.619], [3.293, 6.189, 23.251], [5.078, 1.924, 17.002], [2.04, 2.683, 21.663], [6.637, 6.512, 17.587], [1.668, 2.907, 19.223], [7.291, 6.184, 21.663], [8.771, 5.241, 19.05], [2.041, 6.183, 21.665], [0.914, 4.561, 20.081], [6.396, 1.24, 14.909], [4.439, 0.94, 23.67], [10.013, 2.682, 21.855], [10.222, 8.388, 17.197], [2.002, 7.934, 23.626], [1.998, 0.939, 23.62], [7.474, 2.827, 18.293], [7.083, 6.198, 19.518], [5.83, 5.453, 15.14], [11.129, 0.933, 22.146], [7.938, 3.718, 15.343], [1.211, 3.16, 13.214], [4.056, 9.649, 17.577], [4.687, 9.348, 15.182], [9.571, 1.541, 16.22], [3.916, 9.789, 13.088], [2.254, 8.596, 15.78], [8.555, 1.335, 14.392], [5.477, 0.802, 11.566], [11.207, 7.467, 19.979], [0.89, 5.214, 13.277], [9.929, 10.512, 17.692], [10.14, 2.394, 19.018], [6.607, 2.679, 11.541], [10.371, 7.519, 14.069], [9.331, 3.666, 17.138], [1.855, 5.652, 15.152], [5.092, 2.865, 18.995], [9.23, 5.894, 10.848], [7.181, 10.001, 17.536]]}, "run_times": ["melt and quench of 2 cells with the learned potential PET-MAD, 64 runs (164 atoms): 2,638 to 8,267 s each on 4 vCPUs (AMD EPYC, Intel Xeon).", "r²SCAN relaxation, 128 runs (164 atoms): 107 to 719 s each on 16 vCPUs (AMD EPYC, Intel Xeon).", "HSE06 single point, 4 runs (164 atoms): 399 to 619 s each on 16 vCPUs (AMD EPYC, Intel Xeon)."]}